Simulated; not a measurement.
{"formula": "SrGa2Te4", "space_group": "Cccm", "property": "dielectric response", "method": {"name": "r²SCAN perturbation theory for the field, and r²SCAN+rVV10 finite displacements for the vibrations, at 0 K", "program": "dft", "known_error": "In our tests against measurements, in r²SCAN, electronic permittivities of main-group and closed-shell compounds were typically 4% too high (65 crystals), and static ones under 20 were 4% off (85, mostly measured at room temperature)."}, "notes": ["In our tests on crystals that have gaps under 1.5 eV and no Pb or Bi, the electronic permittivity was up to 40% off.", "The indices and the reflectance, at normal incidence, hold well below the gap and above the vibrations, and the polarisability is by Clausius and Mossotti's relation. A single permittivity is a mean over directions, and the single index and the reflectance follow from the mean electronic permittivity. The principal indices are listed lowest first, and the birefringence is their spread.", "Tensors have x along a and y in the plane of a and b, and a Born tensor is that of the atom at its site's listed position, with a row for each direction of the field. An element's sites are numbered in the structure's order.", "The listed frequencies are harmonic, at Γ and transverse, with each degenerate set given once. Stability away from Γ wasn't calculated.", "The values leave out spin–orbit coupling.", "The remaining notes are on the crystal's structure and ground state.", "Without spin–orbit coupling, a narrow gap in r²SCAN+rVV10 of a compound of Sb, Te, Hg or Tl can be too wide as well as too narrow.", "With spin–orbit coupling a gap in r²SCAN+rVV10 is usually too narrow, so it needn't be nearer the real one than the gap without."], "caution": "Some of these results are doubtful; see the notes after them.", "structure": {"cell": {"a": 6.727, "b": 11.659, "c": 11.711}, "sites": [["Sr", "4a", 0, 0, 0.25], ["Ga", "8l", 0.0012, 0.2582, 0], ["Te", "8k", 0.25, 0.25, 0.1739], ["Te", "8l", 0.2377, 0.9236, 0]], "relaxed_in": "r²SCAN+rVV10", "starting_structure": "a measured one from the Crystallography Open Database"}, "values": {"static_permittivity": 12.2, "electronic_permittivity": 8.13, "ionic_permittivity": 4.04, "refractive_index": 2.85, "principal_refractive_indices": [2.689, 2.692, 3.15], "birefringence": 0.46, "reflectance_below_the_gap": 0.231, "electronic_polarisability_Å3_per_formula_unit": 38.6, "static_permittivity_tensor": [[14.9, 0, 0], [0, 11.1, 0], [0, 0, 10.5]], "electronic_permittivity_tensor": [[9.92, 0, 0], [0, 7.25, 0], [0, 0, 7.23]], "born_charges_e": [{"site": "Sr", "mean": 2.64, "tensor": [[1.93, 0, 0], [0, 2.99, 0], [0, 0, 2.99]]}, {"site": "Ga", "mean": 2.71, "tensor": [[3.77, -0.33, 0], [-0.05, 2.19, 0], [0, 0, 2.16]]}, {"site": "Te1", "mean": -2.01, "tensor": [[-2.37, -0.36, 0], [-0.32, -1.61, 0], [0, 0, -2.05]]}, {"site": "Te2", "mean": -2.02, "tensor": [[-2.36, 0.27, 0], [0.3, -2.07, 0], [0, 0, -1.61]]}], "infrared_active_frequencies_cm-1": [35, 42, 63, 72, 72, 101, 105, 119, 121, 130, 181, 181, 204, 207, 207], "permittivity_that_each_adds": [0.02, 0.04, 0.27, 0.16, 0.07, 0.14, 0.46, 0.0, 0.67, 0.26, 0.08, 1.02, 0.34, 0.28, 0.21], "other_optical_frequencies_cm-1": [41, 48, 55, 57, 65, 68, 74, 77, 86, 89, 95, 104, 109, 116, 117, 141, 143, 172, 174, 175, 175, 218, 237, 240], "highest_polar_longitudinal_frequency_cm-1": 224}, "ground_state": {"method": "r²SCAN+rVV10", "program": "dft", "energy_above_hull_meV_per_atom": 0, "magnetic_order": "none"}, "notes_on_the_results": {"notes": ["The least direct gap is only 0.80 eV in r²SCAN, whose gaps are usually too narrow, so the electronic permittivity and the figures that follow from it may be too large. In our tests r²SCAN's ε∞ was 7% above measurement in GaAs, but 29% in Cu₂O, whose band edge has d states.", "Of the 4.04 that the ions add to the mean permittivity, 1.02 comes from the vibration at 181 cm⁻¹ (kinetic energy 75% Ga and 25% Te), 0.67 from that at 121 cm⁻¹ (61% Sr and 39% Te) and 0.46 from that at 105 cm⁻¹ (68% Te and 30% Sr). The lowest vibration that adds 0.1 or more is at 63 cm⁻¹ (56% Sr and 36% Te), and adds 0.27. The polar vibrations' mean frequency, weighted by what each adds and taken over inverse squares, is 118 cm⁻¹. That leaves out those under 63 cm⁻¹, which together add only 0.06.", "The lowest optical vibration's kinetic energy is 77% Te and 23% Ga, and the highest one's 79% Ga and 21% Te.", "The structure's symmetry forbids piezoelectricity.", "The remaining notes are on the crystal's structure and ground state.", "Learned potentials relaxed some other structures of this formula and put them higher, and DFT didn't calculate them, so one may still be lower."]}, "run_times": {"this_property": ["r²SCAN+rVV10 finite-difference Γ-point phonons with their ground state (14 atoms, 108 k-points): 4.0 min on 16 vCPUs (AMD EPYC).", "r²SCAN DFPT permittivity and Born charges with their ground state (14 atoms, 108 k-points, 256-point k-mesh for the density and further k-points of its own for the field's response): 4.3 min on 16 vCPUs (AMD EPYC).", "Together these used 2.2 vCPU-hours."]}}